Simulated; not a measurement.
{"formula": "IrPt2Sn4", "space_group": "R-3m", "property": "plasma frequency and Fermi velocity", "method": {"name": "r²SCAN", "program": "The DFT code and BoltzTraP2 26.3.1", "known_error": "In our tests on 28 metals, its plasma frequencies missed the measured ones by 13% in the median and were mostly too high, most of all in the magnets Fe and FeSn, at 1.7 and 2.6 times the measured."}, "notes": ["BoltzTraP2 interpolated the bands from 169 irreducible k-points. The sums over the Fermi surface are at 300 K, without spin–orbit coupling. The plasma frequency is Drude's, unscreened. All electrons are taken to have one mean free path λ, which isn't calculated. Correlations that make electrons heavier are left out."], "values": {"plasma_frequency_eV": 5.8, "rms_fermi_velocity_1e5_m_per_s": 9.16, "resistivity_times_mean_free_path_1e-16_ohm_m2": 13.7, "lowest_plasma_frequency_eV": 3.91, "highest_plasma_frequency_eV": 6.54, "resistivity_times_mean_free_path_along_best_axis_1e-16_ohm_m2": 10.8, "resistivity_times_mean_free_path_along_worst_axis_1e-16_ohm_m2": 29.5}, "structure": {"cell": {"a": 4.244, "c": 28.295}, "sites": [["Ir", "3a", 0, 0, 0], ["Pt", "6c", 0, 0, 0.0974], ["Sn", "6c", 0, 0, 0.1998], ["Sn", "6c", 0, 0, 0.3764]], "relaxed_in": "r²SCAN", "starting_structure": "a calculated one from the Alexandria database"}, "ground_state": {"method": "r²SCAN", "program": "dft", "energy_above_hull_meV_per_atom": 50, "magnetic_order": "none"}, "notes_on_the_results": {"notes": ["The plasma frequency is 6.54 eV in the ab plane and 3.91 along c, with a root mean square of 5.80. On their own k-mesh, these sums have 0.32 states per eV and atom at the Fermi level.", "The resistivity times λ is 10.8 × 10⁻¹⁶ Ω m² in the ab plane and 29.5 along c, with a harmonic mean of 13.7."]}, "run_times": {"this_property": ["r²SCAN single point with band energies, 2 runs (7 atoms, 392 k-points): 23 s (bands at 66 k-points) and 36 s (bands at 169 k-points) on 4 vCPUs (Intel Xeon).", "r²SCAN single point with band energies (7 atoms, 392 k-points, bands at 320 k-points): 13 s on 16 vCPUs (Intel Xeon).", "BoltzTraP2, band interpolation and Boltzmann transport, 2 runs (7 atoms, 6 bands): 13 s (169 irreducible k-points) and 14 s (66 irreducible k-points) on 4 vCPUs (Intel Xeon).", "Together these used 9.2 vCPU-minutes."]}}